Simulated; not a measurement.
{"formula": "RuP4", "space_group": "P-1", "property": "relaxed structure and ground state", "method": {"name": "r²SCAN", "program": "dft", "in_general": "The crystal is relaxed with density functional theory in a plane-wave PAW code, using r²SCAN, a meta-GGA functional, with spin. DFT starts from a learned potential's guess (PET-MAD or PET-OMat) where that lies near the starting structure, and from the starting structure too where the guess goes far. A few collinear magnetic orders are tried wherever a moment survives, and the relaxation keeps the starting symmetry unless such an order lowers it. All this is at 0 K, for perfectly ordered crystals, without zero-point energy, spin–orbit coupling, a Hubbard U or long-range dispersion forces."}, "structure": {"cell": {"a": 4.732, "b": 7.17, "c": 7.548, "alpha": 111.1, "beta": 90.37, "gamma": 100.52}, "sites": [["Ru", "1a", 0, 0, 0], ["Ru", "2i", 0.0587, 0.6265, 0.3291], ["P", "2i", 0.1787, 0.1616, 0.7849], ["P", "2i", 0.2059, 0.7042, 0.8759], ["P", "2i", 0.273, 0.4272, 0.4508], ["P", "2i", 0.3409, 0.914, 0.5625], ["P", "2i", 0.3912, 0.1691, 0.2316], ["P", "2i", 0.4016, 0.6317, 0.0993]], "relaxed_in": "r²SCAN", "starting_structure": "a measured one from the Crystallography Open Database", "before_relaxation": {"space_group": "P-1", "cell": {"a": 4.713, "b": 7.145, "c": 7.519, "alpha": 111.08, "beta": 90.35, "gamma": 100.48}, "sites": [["Ru", "1a", 0, 0, 0], ["Ru", "2i", 0.0583, 0.6206, 0.3286], ["P", "2i", 0.178, 0.1622, 0.7852], ["P", "2i", 0.2048, 0.7039, 0.8751], ["P", "2i", 0.2729, 0.4271, 0.4511], ["P", "2i", 0.3405, 0.9144, 0.563], ["P", "2i", 0.3914, 0.1679, 0.2315], ["P", "2i", 0.4021, 0.6317, 0.099]]}}, "values": {"volume_Å3_per_atom": 15.61, "density_g_per_cm3": 4.79, "formation_energy_eV_per_atom": -0.53, "cohesive_energy_eV_per_atom": 4.5, "band_gap_eV": 1.31, "least_direct_gap_eV": 1.5, "magnetic_order": "none"}, "measured": ["Measured at an unlisted temperature: a = 4.713 Å, b = 7.145 Å, c = 7.519 Å, α = 111.08°, β = 90.35° and γ = 100.48° (Braun and Jeitschko, Zeitschrift für anorganische und allgemeine Chemie 445, 157, 1978; COD 1534314). The relaxed volume is 1.1% larger. In the measured cell, the relaxed fractional coordinates put every atom within 0.05 Å of its measured place."], "notes_on_the_results": {"notes": ["Relaxed RuP₄: space group P-1, 15 atoms in the primitive cell, 15.61 Å³ per atom, 4.79 g/cm³", "Neighbours: Ru1 and Ru2 have 6 P at 2.32 to 2.42 Å [RuP₆ octahedron, angles 78 to 99°]. P1, P2 and P3 have 2 P at 2.16 to 2.24 Å and 2 Ru at 2.32 to 2.42 Å. P4, P5 and P6 have 3 P at 2.16 to 2.30 Å and 1 Ru at 2.34 to 2.39 Å. The shortest Ru–Ru distance is 3.64 Å.", "Formation energy: −0.530 eV per atom, from hcp Ru (space group P6_3/mmc) and black P (space group Cmce; measured enthalpies usually start from red P or else from white P, which lies higher).", "Magnetism: no moments survive from a start with parallel spins.", "Band gap (r²SCAN): 1.31 eV, indirect, from a point near k = (−0.23, 0.37, 0.23) to a point near k = (−0.18, 0.06, 0.36). At their nearest, the two edges' k-points lie 0.28 Å⁻¹ apart. The least direct gap is 1.50 eV, at a point near k = (−0.22, 0.3, 0.22). Here k is in the reciprocal axes of the conventional cell."]}, "run_times": {"this_calculation": ["r²SCAN single point, 2 runs (15 atoms): 6 s (180 k-points) and 9 s (45 k-points, spin-polarised) on 16 vCPUs.", "r²SCAN relaxation (15 atoms, 45 k-points, 6 steps): 5 s on 16 vCPUs (AMD EPYC).", "r²SCAN single point with band energies, 3 runs (15 atoms, 45 k-points): from 6 s (bands at 162 k-points) to 9 s (bands at 46 k-points) on 16 vCPUs, summing to 23 s.", "r²SCAN single point with band energies (15 atoms, 45 k-points, bands at 15 k-points): 9 s on 4 vCPUs (Intel Xeon).", "Together these used 12 vCPU-minutes."]}}